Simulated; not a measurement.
{"formula": "PbFe3(PO4)(SO4)(OH)6", "space_group": "R3m", "property": "Bader charges", "method": {"name": "r²SCAN+U (U = 2.5 eV on Fe), with Bader's analysis of the density", "program": "our DFT code", "known_error": "In our tests on over 100 crystals, our DFT code's and VASP's mean charges of an element differed by 0.01 e in the median, and by about 0.3 e at most, in perchlorates, where our DFT code's match a calculation with all the electrons."}, "notes": ["Sites are numbered by element in the order of the structure's list, and are given only where an element's atoms differ by 0.05 e or more.", "A Bader charge is not an oxidation state: in a salt it's usually smaller, and in an alloy it also counts how the atoms share the space.", "Our own script averages the atoms' charges, and gives any maximum of the density on a bond between two like atoms of a non-metal or metalloid to those atoms.", "The values leave out spin–orbit coupling.", "The remaining notes are on the crystal's structure and ground state.", "In our tests on oxides, the gap in r²SCAN with a U missed measured ones by 0.5 eV on average, and was about as often too wide as too narrow.", "r²SCAN+U can choose the wrong magnetic order, or give one to a crystal that really has none."], "caution": "The crystal's structure or ground state is in some doubt; see the notes after the results.", "structure": {"cell": {"a": 7.317, "c": 16.776}, "sites": [["Pb", "3a", 0, 0, -0.0021], ["Fe", "9b", 0.164, 0.836, 0.8279], ["H", "9b", 0.1337, 0.8663, 0.556], ["H", "9b", 0.1978, 0.8022, 0.1083], ["P", "3a", 0, 0, 0.6843], ["S", "3a", 0, 0, 0.3091], ["O", "3a", 0, 0, 0.3967], ["O", "3a", 0, 0, 0.5937], ["O", "9b", 0.1144, 0.8856, 0.7172], ["O", "9b", 0.1264, 0.8736, 0.1303], ["O", "9b", 0.207, 0.793, 0.5357], ["O", "9b", 0.2229, 0.7771, 0.9461]], "relaxed_in": "r²SCAN+U (U = 2.5 eV on Fe)", "starting_structure": "a measured one from the Crystallography Open Database"}, "values": {"mean_charges_e": {"Pb": 1.56, "Fe": 2.01, "H": 0.63, "P": 3.87, "S": 4.09, "O": -1.38}, "charges_of_unlike_sites_e": {"O1": -1.41, "O2": -1.53, "O3": -1.5, "O4": -1.27, "O5": -1.28, "O6": -1.42}, "mean_basin_volumes_Å3": {"Pb": 19.9, "Fe": 7.5, "H": 1.7, "P": 2.8, "S": 3.5, "O": 14.3}}, "ground_state": {"method": "r²SCAN+U", "program": "our DFT code", "energy_above_hull_meV_per_atom": 0, "magnetic_order": "antiferromagnetic"}, "notes_on_the_results": {"notes": ["The remaining notes are on the crystal's structure and ground state.", "A non-collinear magnetic order, of which none was calculated, is likely to be lower.", "In its magnetic order, a distortion shifts atoms by up to 0.08 Å, which is averaged out in the structure that is given."]}, "run_times": {"this_property": ["Our DFT code, r²SCAN+U single point with Bader charges (52 atoms, 108 k-points, spin-polarised): 4.6 min on 16 vCPUs (AMD EPYC)."]}}